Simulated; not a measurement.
{"formula": "Pd7AuGe2", "space_group": "I4/mmm", "property": "plasma frequency and Fermi velocity", "method": {"name": "r²SCAN", "program": "The DFT code and BoltzTraP2 26.3.1", "known_error": "In our tests on 28 metals, its plasma frequencies missed the measured ones by 13% in the median and were mostly too high, most of all in the magnets Fe and FeSn, at 1.7 and 2.6 times the measured."}, "notes": ["BoltzTraP2 interpolated the bands from 918 irreducible k-points. The sums over the Fermi surface are at 300 K, without spin–orbit coupling. The plasma frequency is Drude's, unscreened. All electrons are taken to have one mean free path λ, which isn't calculated. Correlations that make electrons heavier are left out."], "structure": {"cell": {"a": 4.024, "c": 19.797}, "sites": [["Pd", "2a", 0, 0, 0], ["Pd", "4d", 0, 0.5, 0.25], ["Pd", "8g", 0, 0.5, 0.1015], ["Au", "2b", 0, 0, 0.5], ["Ge", "4e", 0, 0, 0.1732]], "relaxed_in": "r²SCAN", "starting_structure": "a calculated one from the Alexandria database"}, "values": {"plasma_frequency_eV": 4.91, "rms_fermi_velocity_1e5_m_per_s": 6.48, "resistivity_times_mean_free_path_1e-16_ohm_m2": 14.3, "lowest_plasma_frequency_eV": 4.53, "highest_plasma_frequency_eV": 5.1, "resistivity_times_mean_free_path_along_best_axis_1e-16_ohm_m2": 13.9, "resistivity_times_mean_free_path_along_worst_axis_1e-16_ohm_m2": 15.1}, "ground_state": {"method": "r²SCAN", "program": "dft", "energy_above_hull_meV_per_atom": 26, "magnetic_order": "none"}, "notes_on_the_results": {"notes": ["The plasma frequency is 5.10 eV in the ab plane and 4.53 along c, with a root mean square of 4.91. On their own k-mesh, these sums have 0.35 states per eV and atom at the Fermi level.", "The resistivity times λ is 13.9 × 10⁻¹⁶ Ω m² in the ab plane and 15.1 along c, with a harmonic mean of 14.3."]}, "run_times": {"this_property": ["r²SCAN single point with band energies (10 atoms, 288 k-points, bands at 60 k-points): 15 s on 4 vCPUs (AMD EPYC).", "r²SCAN single point with band energies, 6 runs (10 atoms, 288 k-points): from 11 s (bands at 157 k-points) to 32 s (bands at 918 k-points) on 16 vCPUs (AMD EPYC), summing to 1.8 min.", "BoltzTraP2, band interpolation and Boltzmann transport, 4 runs (10 atoms): from 6 s (7 bands, 302 irreducible k-points) to 12 s (7 bands, 918 irreducible k-points) on 4 vCPUs (AMD EPYC), summing to 35 s.", "Together these used 32 vCPU-minutes."]}}